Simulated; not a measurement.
{"formula": "SrIrZn3", "space_group": "C2/m", "property": "plasma frequency and Fermi velocity", "method": {"name": "r²SCAN", "program": "The DFT code and BoltzTraP2 26.3.1", "known_error": "In our tests on 28 metals, its plasma frequencies missed the measured ones by 13% in the median and were mostly too high, most of all in the magnets Fe and FeSn, at 1.7 and 2.6 times the measured."}, "notes": ["BoltzTraP2 interpolated the bands from 2300 irreducible k-points. The sums over the Fermi surface are at 300 K, without spin–orbit coupling. The plasma frequency is Drude's, unscreened. All electrons are taken to have one mean free path λ, which isn't calculated. Correlations that make electrons heavier are left out."], "values": {"plasma_frequency_eV": 3.63, "rms_fermi_velocity_1e5_m_per_s": 4.44, "resistivity_times_mean_free_path_1e-16_ohm_m2": 18.6, "lowest_plasma_frequency_eV": 2.08, "highest_plasma_frequency_eV": 4.52, "resistivity_times_mean_free_path_along_best_axis_1e-16_ohm_m2": 13.1, "resistivity_times_mean_free_path_along_worst_axis_1e-16_ohm_m2": 41.9}, "structure": {"cell": {"a": 15.506, "b": 4.295, "c": 5.962, "beta": 98.32}, "sites": [["Sr", "4i", 0.3492, 0, 0.1349], ["Ir", "4i", 0.1368, 0, 0.285], ["Zn", "2a", 0, 0, 0], ["Zn", "2c", 0, 0, 0.5], ["Zn", "4i", 0.2718, 0, 0.6056], ["Zn", "4i", 0.4424, 0, 0.6647]], "relaxed_in": "r²SCAN", "starting_structure": "a calculated one from the Alexandria database"}, "ground_state": {"method": "r²SCAN", "program": "dft", "energy_above_hull_meV_per_atom": 25, "magnetic_order": "none"}, "notes_on_the_results": {"notes": ["The plasma frequency is 4.52 eV along b, 3.86 at 8° from the normal to the bc plane and 2.08 at 8° from c, with a root mean square of 3.63. On their own k-mesh, these sums have 0.50 states per eV and atom at the Fermi level.", "The resistivity times λ is 13.1 × 10⁻¹⁶ Ω m² along b, 16.5 at 9° from the normal to the bc plane and 41.9 at 9° from c, with a harmonic mean of 18.6.", "The remaining notes are on the crystal's structure and ground state.", "The crystal lies 25 meV per atom above another structure of this formula, one from OQMD in space group P4/nmm."]}, "run_times": {"this_property": ["r²SCAN single point with band energies, 8 runs (10 atoms, 240 k-points): from 8 s (bands at 328 k-points) to 75 s (bands at 1,150 k-points) on 16 vCPUs, summing to 3.1 min.", "BoltzTraP2, band interpolation and Boltzmann transport, 4 runs (10 atoms, 6 bands): from 4 s (113 irreducible k-points) to 25 s (2,300 irreducible k-points) on 4 vCPUs (AMD EPYC), summing to 41 s.", "Together these used 53 vCPU-minutes."]}}